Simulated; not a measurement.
{"formula": "La2Ir4ZnP3", "space_group": "P-4m2", "property": "Bader charges", "method": {"name": "r²SCAN, with Bader's analysis of the density", "program": "our DFT code", "known_error": "In our tests on over 100 crystals, our DFT code's and VASP's mean charges of an element differed by 0.01 e in the median, and by about 0.3 e at most, in perchlorates, where our DFT code's match a calculation with all the electrons."}, "notes": ["Sites are numbered by element in the order of the structure's list, and are given only where an element's atoms differ by 0.05 e or more.", "A Bader charge is not an oxidation state: in a salt it's usually smaller, and in an alloy it also counts how the atoms share the space.", "Our own script averages the atoms' charges, and gives any maximum of the density on a bond between two like atoms of a non-metal or metalloid to those atoms.", "Electrons between the atoms, as in an electride, count as an atom's unless the density has a maximum there.", "The values leave out spin–orbit coupling."], "values": {"mean_charges_e": {"La": 1.61, "Ir": -0.7, "Zn": 0.4, "P": -0.28}, "charges_of_unlike_sites_e": {"Ir1": -0.46, "Ir2": -0.47, "Ir3": -0.93, "P1": -0.4, "P2": -0.21}, "mean_basin_volumes_Å3": {"La": 19.0, "Ir": 19.5, "Zn": 11.5, "P": 14.8}}, "structure": {"cell": {"a": 4.143, "c": 10.003}, "sites": [["La", "2g", 0, 0.5, 0.2548], ["Ir", "1a", 0, 0, 0], ["Ir", "1b", 0.5, 0.5, 0], ["Ir", "2g", 0, 0.5, 0.6333], ["Zn", "1c", 0.5, 0.5, 0.5], ["P", "1d", 0, 0, 0.5], ["P", "2g", 0, 0.5, 0.8657]], "relaxed_in": "r²SCAN", "starting_structure": "a calculated one from the Alexandria database"}, "ground_state": {"method": "r²SCAN", "program": "our DFT code", "energy_above_hull_meV_per_atom": 56, "magnetic_order": "none"}, "run_times": {"this_property": ["Our DFT code, r²SCAN single point with Bader charges (10 atoms, 576 k-points): 49 s on 4 vCPUs (AMD EPYC)."]}}